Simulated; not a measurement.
{"formula": "NaSiBO4", "space_group": "P6_3", "property": "piezoelectric response", "method": {"name": "r²SCAN, from the Berry phases and stresses of strained cells, the Born charges and the vibrations at Γ, at 0 K", "program": "dft", "known_error": "In our tests of r²SCAN on three crystals like wurtzite, d₃₃ was 2 to 20% from the measured one, and a soft crystal's coefficients, or those whose electrons' and atoms' parts largely cancel, can be much further off."}, "notes": ["The coefficients are the independent ones of one domain, in Voigt's notation, with x along a and y in the plane of a and b. e is for a held strain, and d for a free crystal. Both change sign in the inverted crystal.", "The remaining notes are on the crystal's structure and ground state.", "A real form can lie above another if it is made at high pressure or temperature. DFT can also misrank two forms, as r²SCAN puts rutile above anatase, and hcp Co above bcc.", "The gap in r²SCAN is typically 20 to 30% too narrow, by our tests."], "caution": "Some of these results are doubtful; see the notes after them.", "structure": {"cell": {"a": 8.031, "c": 7.693}, "sites": [["Na", "2a", 0, 0, 0], ["Na", "2b", "1/3", "2/3", 0.0326], ["Na", "2b", "1/3", "2/3", 0.464], ["Si", "6c", 0.0221, 0.339, 0.7187], ["B", "6c", 0.0184, 0.3383, 0.3387], ["O", "6c", 0.0731, 0.5295, 0.2642], ["O", "6c", 0.0933, 0.3677, 0.5184], ["O", "6c", 0.1127, 0.2521, 0.2401], ["O", "6c", 0.1903, 0.7902, 0.8401]], "relaxed_in": "r²SCAN", "starting_structure": "a calculated one from the Materials Project"}, "values": {"largest_longitudinal_e_C_per_m2": 0.5, "largest_longitudinal_d_pC_per_N": 3.0, "largest_shear_d_pC_per_N": 3.0, "size_of_hydrostatic_d_pC_per_N": 1.8, "largest_longitudinal_g_mV_m_per_N": 49.3, "largest_thickness_coupling_k2_percent": 2.3, "largest_shear_thickness_coupling_k2_percent": 1.2, "largest_clamped_film_e31f_C_per_m2": 0.26, "largest_harvesting_figure_GPa": 1.2, "e_C_per_m2": {"e14": 0.08, "e15": 0.08, "e31": 0.05, "e33": -0.5}, "d_pC_per_N": {"d14": 1.2, "d15": 1.2, "d31": 0.6, "d33": -3.0}, "elastic_constants_GPa": {"C11": 207, "C12": 55.0, "C13": 33.7, "C33": 182, "C44": 70.3}}, "ground_state": {"method": "r²SCAN", "program": "dft", "energy_above_hull_meV_per_atom": 9, "magnetic_order": "none"}, "notes_on_the_results": {"notes": ["The longitudinal e is largest in size along c, at −0.50 C/m². Of that, 0.00 comes from the electrons with the atoms held, and −0.50 from the atoms' shifts, to which the vibration at 467 cm⁻¹ (84% O and 12% Si, by kinetic energy) gives −0.28.", "A plate's most nearly longitudinal thickness vibration has a coupling k² of up to 2.3%, with the plate's normal along c. Along it, the static permittivity with the cell held is 6.7, and the stiffness against stretching is 182 GPa. A shear thickness vibration's k² is up to 1.2%, with the normal along any direction 34° from c. Its motion is along (x, y, z) = (0.82, 0.02, −0.57) if the normal lies between x and z, with an e of 0.23 C/m² in size and a stiffness at zero field of 78.8 GPa. The static permittivity along that normal is 6.6.", "In a film that its substrate holds in the plane, the transverse coefficient e₃₁,f, which is the charge on its faces for a stretch in the plane, is up to 0.26 C/m² in size, with the film's normal along any direction 59° from c. With that normal, e₃₁,f is −0.26 C/m² for a stretch along (x, y, z) = (−0.50, −0.21, 0.84) if the normal lies between x and z, against +0.03 for one across that. Of the −0.26, +0.01 comes from the electrons with the atoms held, and −0.27 from the atoms' shifts, to which the vibration at 967 cm⁻¹ (71% O and 20% Si, by kinetic energy) gives −0.18. The harvesting figure e₃₁,f²/ε is up to 1.2 GPa, with the normal along any direction 59° from c, where the film's relative permittivity is 6.4.", "In size, the largest longitudinal d is 3.0 pC/N, along c. The largest voltage coefficient g of a plate with electrodes on its faces, which is d over the free crystal's permittivity, both along its normal, is 49.3 mV m/N, along c. The largest shear coefficient of any cut is 3.0 pC/N in size, with the field along any direction 33° from c, and the shear in a plane that contains the field. The hydrostatic coefficient, which is the polarisation that an equal pressure on all sides gives, is 1.8 pC/N in size. For a field along the polar axis, in whichever sense gives the larger result, the least of the three principal strain coefficients is −0.6 pC/N. That is no further from zero than its error of 0.8 pC/N, so its sign isn't settled.", "The remaining notes are on the crystal's structure and ground state.", "The crystal lies 9 meV per atom above another structure of this formula, in space group P2_1/c."]}, "run_times": {"this_property": ["r²SCAN DFPT Γ-point phonons, permittivity and Born charges with their ground state (42 atoms, 3×3×3 k-mesh): 9.8 min on 16 vCPUs (AMD EPYC).", "r²SCAN single point with Berry-phase polarisation, 3 runs (42 atoms, 36 k-points): 30 s each on 4 vCPUs (Intel Xeon), summing to 90 s.", "r²SCAN single point with Berry-phase polarisation, 2 runs (42 atoms, 36 k-points): 17 to 26 s each on 16 vCPUs (Intel Xeon).", "Together these used 2.9 vCPU-hours."]}}